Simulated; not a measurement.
{"material": "Al₀.₅Ga₀.₅N/In₀.₁₈₇₅Ga₀.₈₁₂₅N on GaN(0001)", "family": "junctions of wurtzite nitrides and oxides", "design": {"substrate": "GaN", "face": "0001", "first": "Al0.5Ga0.5N", "second": "In0.1875Ga0.8125N"}, "junction": "Al₀.₅Ga₀.₅N/In₀.₁₈₇₅Ga₀.₈₁₂₅N on GaN(0001)", "substrate": "GaN", "face": "0001", "method": "VASP 6.6.1, with our DFT code for larger cells. Each layer is strained to the substrate's lattice and relaxed in r²SCAN+rVV10. Its band edges are HSE06's, plus the shift that spin–orbit coupling gives the valence edge in r²SCAN. In the second layer, the runs without and with the coupling were repeated with a tighter solver, and the shift is from those. A superlattice of the two, relaxed in r²SCAN, lines them up. An alloy's conduction edge is the centre of its lowest unfolded valley. For the second layer, our DFT code then relaxed the small cell and several random ones of 256 atoms in r²SCAN+rVV10, under the same strain, and calculated their levels in HSE06. The random cells' mean edges take the place of the small cell's. They are lined up with that cell by the mean potential at their atoms. The two programs' energies are matched at the small cell's highest filled and lowest empty levels, and our DFT code's unfolded weights are scaled to match VASP's in the small cell. The superlattice, the spin–orbit shift and the structures that are shown are the small cell's.", "check_against_measurements": {"summary": "Against ten measured wurtzite junctions, all with GaN or ZnO as one side, changes in the barrier for holes were worse than predicting none. That comes from ScAlN on GaN, which missed a second-hand value (Jin et al., 2020, as quoted by Lonergan et al., 2026) by 0.79 eV. Our DFT code gives the same barrier within 0.01, and the cause is unchecked. Scandium was left out of these rules after that was seen. The other nine missed by 0.07 on average, where their measured barriers average only 0.11 and none is over 0.25, so they miss the bar too. Of four barriers for electrons, two came out at about half the measured value, and one at over twice it. Larger barriers are unchecked, and the gaps weren't scored.", "properties": {"barrier for electrons": {"bar": "missed, with only four measured junctions against the six needed, which were 0.18 eV off on barriers that average 0.33", "least_change_taken_as_resolved": "0.35 eV"}, "barrier for holes": {"bar": "missed, with an error in a change of 0.25 eV, or 0.09 without one junction with scandium, where predicting no change has 0.17 and the bar is half of that", "least_change_taken_as_resolved": "0.35 eV"}}, "failed": {"barrier for holes, counting one junction with scandium, which was then left out of the family": "an error in a change of 0.25 eV, against a bar of 0.09 and 0.17 for predicting no change"}}, "limits": "The atoms are at rest and the interfaces abrupt. Each layer is taken as coherent and uniform, whether or not it could be grown so. This method's gaps are mostly too small, by up to about 0.3 eV in cubic III–V compounds, 0.5 in cubic II–VI ones and 0.9 in ZnO, so it can close a narrow gap that is really open. On this polar face the layers' polarisation gives them fields. The barriers are the steps at the interfaces, without those. In the second layer, the small cell lines indium up in a chain, which tends to lift and split its top valence levels. That is why the edges are from larger cells. The splitting and the structures that are shown, the superlattice's too, have the chain, and aren't the random alloy's. The random cells' standard errors are only from the scatter between them, and their edges aren't known to have converged with their size. The alloy of the first layer has only its small cell. An alloy's small cell can split its top valence bands without any strain, which lifts its valence edge. The small cell also mixes the valleys, so the conduction edge can lie 0.3 eV or more above the cell's lowest level, and is then uncertain by about 0.1. The line-up is the mean over two cuts of the alloy's cell, of which the first is shown. The check against measurements was made without the larger cells or the tighter solver, so it doesn't test those steps.", "definition": "A barrier is the step in energy that a carrier meets in passing from the first layer into the second, as the mean of the superlattice's two interfaces. For electrons it is the second layer's conduction edge less the first's, and for holes the first layer's valence edge less the second's.", "barriers_eV": {"HSE06": {"electrons": -1.082, "holes": -0.523}, "HSE06 with spin–orbit coupling": {"electrons": -1.082, "holes": -0.522}}, "alignment_as_calculated": "of type I, with both carriers in the second layer", "fields_along_0001_in_the_superlattices_layers_MV_per_cm": [4.6, -4.1], "first_layer": {"material": "Al0.5Ga0.5N", "cell": "one special quasirandom structure of 32 atoms", "unstrained_a_by_Vegards_law_A": 3.142, "mean_strain_in_plane_percent": 1.27, "strain_along_growth_axis_percent": -0.5, "mean_tensile_stress_in_plane_GPa": 6.0, "mean_bond_lengths_A": {"Al–N": 1.906, "Ga–N": 1.957}, "band_gap_eV": {"HSE06": 4.12, "HSE06 with spin–orbit coupling": 4.121}, "HSE06_valleys_above_conduction_edge_eV": {"Γ": [0.0], "U": [1.61, 1.62, 1.62], "K": [2.23], "M": [2.25, 2.27, 2.3]}, "r2SCAN_splitting_of_top_two_valence_bands_by_strain_and_the_cells_low_symmetry_eV": 0.084, "structure_before_relaxing": {"cell_A": [[6.364, 0.0, 0.0], [-3.182, 5.511, 0.0], [0.0, 0.0, 10.075]], "symbols": ["Al", "N", "Al", "N", "Ga", "N", "Ga", "N", "Al", "N", "Al", "N", "Ga", "N", "Ga", "N", "Al", "N", "Ga", "N", "Al", "N", "Ga", "N", "Ga", "N", "Al", "N", "Ga", "N", "Al", "N"], "positions_A": [[0.0, 1.837, 1.259], [0.0, 1.837, 3.149], [1.591, 0.919, 3.778], [1.591, 0.919, 0.63], [0.0, 1.837, 6.297], [0.0, 1.837, 8.186], [1.591, 0.919, 8.816], [1.591, 0.919, 5.667], [-1.591, 4.593, 1.259], [-1.591, 4.593, 3.149], [0.0, 3.674, 3.778], [0.0, 3.674, 0.63], [-1.591, 4.593, 6.297], [-1.591, 4.593, 8.186], [0.0, 3.674, 8.816], [0.0, 3.674, 5.667], [3.182, 1.837, 1.259], [3.182, 1.837, 3.149], [4.773, 0.919, 3.778], [4.773, 0.919, 0.63], [3.182, 1.837, 6.297], [3.182, 1.837, 8.186], [4.773, 0.919, 8.816], [4.773, 0.919, 5.667], [1.591, 4.593, 1.259], [1.591, 4.593, 3.149], [3.182, 3.674, 3.778], [3.182, 3.674, 0.63], [1.591, 4.593, 6.297], [1.591, 4.593, 8.186], [3.182, 3.674, 8.816], [3.182, 3.674, 5.667]]}, "structure_after_relaxing": {"cell_A": [[6.364, 0.0, 0.0], [-3.182, 5.511, 0.0], [0.0, 0.0, 10.101]], "symbols": ["Al", "N", "Al", "N", "Ga", "N", "Ga", "N", "Al", "N", "Al", "N", "Ga", "N", "Ga", "N", "Al", "N", "Ga", "N", "Al", "N", "Ga", "N", "Ga", "N", "Al", "N", "Ga", "N", "Al", "N"], "positions_A": [[0.003, 1.836, 1.266], [0.034, 1.854, 3.161], [1.595, 0.919, 3.743], [1.593, 0.917, 0.713], [0.009, 1.838, 6.275], [0.005, 1.837, 8.224], [1.597, 0.92, 8.846], [1.63, 0.937, 5.647], [-1.597, 4.591, 1.264], [-1.597, 4.592, 3.171], [-0.006, 3.673, 3.743], [-0.037, 3.654, 0.701], [-1.593, 4.594, 6.276], [-1.627, 4.577, 8.237], [-0.005, 3.676, 8.846], [-0.002, 3.676, 5.636], [3.18, 1.844, 1.257], [3.146, 1.862, 3.148], [4.768, 0.926, 3.761], [4.771, 0.96, 0.695], [3.174, 1.842, 6.285], [3.175, 1.879, 8.19], [4.765, 0.925, 8.831], [4.736, 0.938, 5.715], [1.6, 4.587, 1.256], [1.596, 4.553, 3.208], [3.188, 3.669, 3.759], [3.223, 3.651, 0.635], [1.595, 4.584, 6.285], [1.625, 4.571, 8.251], [3.185, 3.668, 8.833], [3.185, 3.631, 5.653]]}}, "second_layer": {"material": "In0.1875Ga0.8125N", "cell": "one special quasirandom structure of 32 atoms, and 6 random cells of 256 for its edges", "unstrained_a_by_Vegards_law_A": 3.25, "mean_strain_in_plane_percent": -2.09, "strain_along_growth_axis_percent": 1.33, "mean_tensile_stress_in_plane_GPa": -8.6, "mean_bond_lengths_A": {"Ga–N": 1.942, "In–N": 2.092}, "band_gap_eV": {"HSE06": 2.516, "HSE06 with spin–orbit coupling": 2.517}, "standard_errors_of_the_random_cells_mean_eV": {"valence_edge": 0.007, "conduction_edge": 0.005, "gap": 0.012}, "small_cells_HSE06_valleys_above_its_own_conduction_edge_eV": {"Γ": [0.0], "U": [2.42, 2.39, 2.42], "K": [3.28], "M": [3.66, 3.71, 3.66]}, "small_cells_r2SCAN_splitting_of_top_two_valence_bands_by_strain_and_its_low_symmetry_eV": 0.085, "small_cells_own_highest_level_above_the_valence_edge_eV": 0.098, "structure_before_relaxing": {"cell_A": [[6.364, 0.0, 0.0], [-3.182, 5.511, 0.0], [0.0, 0.0, 10.697]], "symbols": ["In", "N", "Ga", "N", "Ga", "N", "Ga", "N", "Ga", "N", "Ga", "N", "Ga", "N", "Ga", "N", "In", "N", "Ga", "N", "Ga", "N", "Ga", "N", "Ga", "N", "In", "N", "Ga", "N", "Ga", "N"], "positions_A": [[0.0, 1.837, 1.337], [0.0, 1.837, 3.343], [1.591, 0.919, 4.011], [1.591, 0.919, 0.669], [0.0, 1.837, 6.686], [0.0, 1.837, 8.691], [1.591, 0.919, 9.36], [1.591, 0.919, 6.017], [-1.591, 4.593, 1.337], [-1.591, 4.593, 3.343], [0.0, 3.674, 4.011], [0.0, 3.674, 0.669], [-1.591, 4.593, 6.686], [-1.591, 4.593, 8.691], [0.0, 3.674, 9.36], [0.0, 3.674, 6.017], [3.182, 1.837, 1.337], [3.182, 1.837, 3.343], [4.773, 0.919, 4.011], [4.773, 0.919, 0.669], [3.182, 1.837, 6.686], [3.182, 1.837, 8.691], [4.773, 0.919, 9.36], [4.773, 0.919, 6.017], [1.591, 4.593, 1.337], [1.591, 4.593, 3.343], [3.182, 3.674, 4.011], [3.182, 3.674, 0.669], [1.591, 4.593, 6.686], [1.591, 4.593, 8.691], [3.182, 3.674, 9.36], [3.182, 3.674, 6.017]]}, "structure_after_relaxing": {"cell_A": [[6.364, 0.0, 0.0], [-3.182, 5.511, 0.0], [0.0, 0.0, 10.703]], "symbols": ["In", "N", "Ga", "N", "Ga", "N", "Ga", "N", "Ga", "N", "Ga", "N", "Ga", "N", "Ga", "N", "In", "N", "Ga", "N", "Ga", "N", "Ga", "N", "Ga", "N", "In", "N", "Ga", "N", "Ga", "N"], "positions_A": [[0.0, 1.831, 1.398], [0.0, 1.836, 3.53], [1.601, 0.894, 4.103], [1.576, 0.82, 0.508], [0.0, 1.843, 6.684], [0.0, 1.848, 8.648], [1.583, 0.909, 9.303], [1.594, 0.901, 6.061], [-1.578, 4.608, 1.277], [-1.497, 4.659, 3.253], [-0.0, 3.713, 4.037], [0.0, 3.76, 0.583], [-1.575, 4.587, 6.746], [-1.583, 4.582, 8.679], [-0.0, 3.677, 9.344], [-0.0, 3.688, 6.012], [3.182, 1.819, 1.348], [3.182, 1.734, 3.46], [4.763, 0.894, 4.103], [4.788, 0.82, 0.508], [3.182, 1.821, 6.741], [3.182, 1.839, 8.692], [4.781, 0.909, 9.303], [4.77, 0.901, 6.061], [1.578, 4.608, 1.277], [1.497, 4.659, 3.253], [3.182, 3.716, 4.077], [3.182, 3.776, 0.601], [1.575, 4.587, 6.746], [1.583, 4.582, 8.679], [3.182, 3.687, 9.339], [3.182, 3.674, 6.189]]}}, "superlattice_before_relaxing": {"cell_A": [[6.364, 0.0, 0.0], [-3.182, 5.511, 0.0], [0.0, 0.0, 31.205]], "symbols": ["Al", "N", "Al", "N", "Ga", "N", "Ga", "N", "Al", "N", "Al", "N", "Ga", "N", "Ga", "N", "Al", "N", "Ga", "N", "Al", "N", "Ga", "N", "Ga", "N", "Al", "N", "Ga", "N", "Al", "N", "Al", "N", "Al", "N", "Al", "N", "Al", "N", "Al", "N", "Ga", "N", "Ga", "N", "Al", "N", "In", "N", "Ga", "N", "Ga", "N", "Ga", "N", "Ga", "N", "Ga", "N", "Ga", "N", "Ga", "N", "In", "N", "Ga", "N", "Ga", "N", "Ga", "N", "Ga", "N", "In", "N", "Ga", "N", "Ga", "N", "In", "N", "Ga", "N", "Ga", "N", "Ga", "N", "In", "N", "Ga", "N", "Ga", "N", "In", "N"], "positions_A": [[0.003, 1.836, 1.266], [0.034, 1.854, 3.161], [1.595, 0.919, 3.743], [1.593, 0.917, 0.713], [0.009, 1.838, 6.275], [0.005, 1.837, 8.224], [1.597, 0.92, 8.846], [1.63, 0.937, 5.647], [-1.597, 4.591, 1.264], [-1.597, 4.592, 3.171], [-0.006, 3.673, 3.743], [-0.037, 3.654, 0.701], [-1.593, 4.594, 6.276], [-1.627, 4.577, 8.237], [-0.005, 3.676, 8.846], [-0.002, 3.676, 5.636], [3.18, 1.844, 1.257], [3.146, 1.862, 3.148], [4.768, 0.926, 3.761], [4.771, 0.96, 0.695], [3.174, 1.842, 6.285], [3.175, 1.879, 8.19], [4.765, 0.925, 8.831], [4.736, 0.938, 5.715], [1.6, 4.587, 1.256], [1.596, 4.553, 3.208], [3.188, 3.669, 3.759], [3.223, 3.651, 0.635], [1.595, 4.584, 6.285], [1.625, 4.571, 8.251], [3.185, 3.668, 8.833], [3.185, 3.631, 5.653], [0.003, 1.836, 11.366], [0.034, 1.854, 13.262], [1.595, 0.919, 13.844], [1.593, 0.917, 10.814], [-1.597, 4.591, 11.365], [-1.597, 4.592, 13.272], [-0.006, 3.673, 13.844], [-0.037, 3.654, 10.802], [3.18, 1.844, 11.358], [3.146, 1.862, 13.249], [4.768, 0.926, 13.862], [4.771, 0.96, 10.796], [1.6, 4.587, 11.357], [1.596, 4.553, 13.309], [3.188, 3.669, 13.86], [3.223, 3.651, 10.735], [0.0, 1.831, 16.549], [0.0, 1.836, 18.681], [1.601, 0.894, 19.254], [1.576, 0.82, 15.659], [0.0, 1.843, 21.836], [0.0, 1.848, 23.799], [1.583, 0.909, 24.454], [1.594, 0.901, 21.212], [-1.578, 4.608, 16.428], [-1.497, 4.659, 18.404], [-0.0, 3.713, 19.188], [0.0, 3.76, 15.734], [-1.575, 4.587, 21.897], [-1.583, 4.582, 23.83], [-0.0, 3.677, 24.495], [0.0, 3.688, 21.163], [3.182, 1.819, 16.499], [3.182, 1.734, 18.611], [4.763, 0.894, 19.254], [4.788, 0.82, 15.659], [3.182, 1.821, 21.892], [3.182, 1.839, 23.844], [4.781, 0.909, 24.454], [4.77, 0.901, 21.212], [1.578, 4.608, 16.428], [1.497, 4.659, 18.404], [3.182, 3.716, 19.228], [3.182, 3.776, 15.752], [1.575, 4.587, 21.897], [1.583, 4.582, 23.83], [3.182, 3.687, 24.49], [3.182, 3.674, 21.34], [0.0, 1.831, 27.252], [0.0, 1.836, 29.384], [1.601, 0.894, 29.957], [1.576, 0.82, 26.362], [-1.578, 4.608, 27.131], [-1.497, 4.659, 29.107], [-0.0, 3.713, 29.891], [0.0, 3.76, 26.437], [3.182, 1.819, 27.201], [3.182, 1.734, 29.313], [4.763, 0.894, 29.957], [4.788, 0.82, 26.362], [1.578, 4.608, 27.131], [1.497, 4.659, 29.107], [3.182, 3.716, 29.931], [3.182, 3.776, 26.455]]}, "superlattice_after_relaxing": {"cell_A": [[6.364, 0.0, 0.0], [-3.182, 5.511, 0.0], [0.0, 0.0, 31.205]], "symbols": ["Al", "N", "Al", "N", "Ga", "N", "Ga", "N", "Al", "N", "Al", "N", "Ga", "N", "Ga", "N", "Al", "N", "Ga", "N", "Al", "N", "Ga", "N", "Ga", "N", "Al", "N", "Ga", "N", "Al", "N", "Al", "N", "Al", "N", "Al", "N", "Al", "N", "Al", "N", "Ga", "N", "Ga", "N", "Al", "N", "In", "N", "Ga", "N", "Ga", "N", "Ga", "N", "Ga", "N", "Ga", "N", "Ga", "N", "Ga", "N", "In", "N", "Ga", "N", "Ga", "N", "Ga", "N", "Ga", "N", "In", "N", "Ga", "N", "Ga", "N", "In", "N", "Ga", "N", "Ga", "N", "Ga", "N", "In", "N", "Ga", "N", "Ga", "N", "In", "N"], "positions_A": [[0.003, 1.838, 1.241], [0.037, 1.858, 3.141], [1.595, 0.919, 3.761], [1.592, 0.899, 0.692], [0.012, 1.834, 6.293], [0.006, 1.835, 8.228], [1.601, 0.921, 8.854], [1.629, 0.937, 5.65], [-1.58, 4.595, 1.309], [-1.58, 4.594, 3.195], [-0.004, 3.667, 3.775], [-0.041, 3.667, 0.64], [-1.595, 4.592, 6.283], [-1.627, 4.578, 8.231], [-0.004, 3.677, 8.842], [-0.0, 3.669, 5.65], [3.179, 1.821, 1.279], [3.148, 1.844, 3.158], [4.774, 0.927, 3.78], [4.77, 0.943, 0.678], [3.176, 1.842, 6.29], [3.177, 1.879, 8.183], [4.764, 0.926, 8.84], [4.74, 0.938, 5.719], [1.576, 4.59, 1.303], [1.586, 4.553, 3.234], [3.191, 3.662, 3.757], [3.221, 3.658, 0.805], [1.6, 4.581, 6.293], [1.628, 4.572, 8.246], [3.187, 3.666, 8.832], [3.187, 3.628, 5.646], [0.004, 1.844, 11.365], [0.036, 1.871, 13.247], [1.589, 0.909, 13.813], [1.596, 0.92, 10.812], [-1.596, 4.586, 11.355], [-1.595, 4.585, 13.242], [-0.006, 3.688, 13.847], [-0.036, 3.656, 10.782], [3.182, 1.852, 11.368], [3.148, 1.877, 13.256], [4.778, 0.917, 13.834], [4.771, 0.963, 10.794], [1.601, 4.583, 11.35], [1.596, 4.547, 13.283], [3.19, 3.693, 13.869], [3.224, 3.65, 10.72], [0.014, 1.844, 16.559], [0.002, 1.837, 18.697], [1.6, 0.894, 19.263], [1.581, 0.821, 15.664], [-0.002, 1.842, 21.832], [-0.003, 1.846, 23.799], [1.582, 0.907, 24.436], [1.592, 0.899, 21.224], [-1.576, 4.613, 16.441], [-1.495, 4.661, 18.423], [-0.001, 3.712, 19.198], [-0.003, 3.768, 15.734], [-1.576, 4.585, 21.894], [-1.585, 4.58, 23.829], [-0.001, 3.676, 24.479], [-0.002, 3.686, 21.176], [3.169, 1.829, 16.523], [3.179, 1.736, 18.636], [4.764, 0.893, 19.254], [4.784, 0.827, 15.737], [3.182, 1.82, 21.884], [3.181, 1.837, 23.842], [4.779, 0.906, 24.439], [4.769, 0.899, 21.218], [1.575, 4.602, 16.448], [1.495, 4.654, 18.428], [3.184, 3.719, 19.234], [3.185, 3.781, 15.768], [1.573, 4.586, 21.891], [1.581, 4.581, 23.827], [3.179, 3.686, 24.473], [3.181, 3.674, 21.35], [-0.001, 1.83, 27.222], [0.001, 1.836, 29.358], [1.599, 0.892, 29.925], [1.575, 0.819, 26.347], [-1.579, 4.608, 27.105], [-1.496, 4.661, 29.082], [-0.008, 3.71, 29.862], [-0.001, 3.76, 26.426], [3.179, 1.82, 27.172], [3.178, 1.734, 29.289], [4.762, 0.898, 29.921], [4.785, 0.817, 26.352], [1.574, 4.607, 27.112], [1.491, 4.659, 29.096], [3.184, 3.718, 29.888], [3.179, 3.778, 26.445]]}, "run_times": ["r²SCAN+rVV10 relaxation of the 32-atom cell in our DFT code (32 atoms): 26 s on 16 vCPUs (AMD EPYC).", "HSE06 levels of the 32-atom cell in our DFT code (32 atoms): 38 s on 16 vCPUs (AMD EPYC).", "r²SCAN+rVV10 relaxation of a random cell of 256 atoms in our DFT code, 6 runs (256 atoms): 182 to 248 s each on 32 vCPUs (AMD EPYC, Intel Xeon).", "HSE06 levels of a random cell of 256 atoms in our DFT code, 6 runs (256 atoms): 16 to 20 s each on one H200."]}